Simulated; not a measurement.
{"step": "SiH3N(CH3)2* → SiH2N(CH3)2* + H*", "covered_by": "O*, 15 in the cell, or 12.1 a nm²", "face": "tetragonal MoSi₂(112)", "about": "Part of a network of reactions for the thermal atomic layer deposition of MoSi2 on itself. The slab was cut from the crystal at rev-vdW-DF2's lattice (a = 3.215, c = 7.867 Å), and is 8.3 Å thick, with its lowest 57% of atoms held and Si outermost. In rev-vdW-DF2 it had the lowest surface energy of 19 endings of 9 low-index faces that aren't polar, each in its smallest cell, at chemical potentials midway between those of the film's equilibria with its two neighbouring solids. In rev-vdW-DF2's tests of this slab with Cl, CO and an adatom, a finer k-mesh than the energies' moved an energy of adsorption by up to 0.02 eV (1.8%), a wider cell (where the site was the same) by 0.03 eV (2.3%), and more held layers by 0.09 eV (7.4%), where the percentages are of those energies' mean size. Its outer atoms shift off their symmetric places, in patterns that lie within 0.02 eV a cell of one another. The film is taken to be this form of the crystal, though it may grow in another, or be amorphous.", "method": "Plane-wave PAW DFT in our DFT code. rev-vdW-DF2 made the structures and vibrations, from starts that learned potentials proposed, and r²SCAN+rVV10, optB88-vdW and RPBE are single points on those structures. optB88-vdW is close kin to rev-vdW-DF2, so their agreement shows little. RPBE has no dispersion, so it binds large fragments too weakly, to the slab and to each other. A star marks what is adsorbed. Energies are electronic, with no zero-point energy unless they say so. PET-MAD ran with D3 dispersion. The slab is Mo24Si60, with its lowest 48 atoms held, in a cell of 1.24 nm² by 27.5 Å, with a dipole correction. Its k-mesh is 2×2 shifted for structures and 3×3 for energies, which are extrapolated from a Gaussian smearing of 0.2 eV. Each energy had a search for lower electronic states. rev-vdW-DF2's also tested for a magnet, and the other methods have spin only where it found one. In a bond or a structure the slab's atoms are marked (s) and the layer's (l), and z is from the slab's highest atom under the layer alone. Atoms count as bonded within 1.22 times the sum of their covalent radii plus 0.1 Å, and hollows of different stacking aren't told apart. Wavenumbers are with the slab held still, so by the reduced mass the stretch of a bond to one of its atoms is too low, by up to about half where that atom is much the lighter. The layer is held still too, so the stretch of a heavy atom's bond to one of its light atoms can be several times too low. The layer's copies are spectators, and whatever the equation names is added to them. Every structure has that same count, which stay whole on the slab but are arranged anew, and its energy is taken against the layer alone, as its own search arranged it, which needn't be the lowest way. What is added can squeeze the spectators into the rest of a small cell, which can cost more than on a wide face at this coverage. Only a metal atom that is added, bare or in a complex, may bond to spectators, and not if one of its ligands is their like. Any other bond to one counts as another species, and so as another step. Whether such a layer would form, or last at a process's temperature, isn't tested here. Each reactant and product is at its lowest found, in a cell of its own with the whole layer. But SiH3N(CH3)2* was sought by landing the free molecule, so a lower form may lie behind a barrier. A path may pass through such a form, and the values still count from the given one.", "the_layer_alone_in_rev-vdW-DF2": {"copies_by_their_bonds": {"O to 2 Si": 9, "O to 1 Mo and 2 Si": 6}, "it_rebuilds_the_face": "It moves atoms of the slab by up to about 1.5 Å."}, "search": "The learned potential PET-MAD began 18 scans and 40 guesses with the bonds half made, tried tops in 80 further arrangements of the spectators, and refined the lowest. DFT tried 2 of its lowest paths, and a lower one may exist. Moves between sites, of the spectators too, are taken to be faster than the step.", "known_errors": ["Against 15 barriers of small molecules on Ru, Rh, Ir and NiAl, derived from measurements (three are those of functionals that match molecular beams, one of them RPBE), the mean absolute error was 0.41 eV (46% of the mean size) in rev-vdW-DF2, 0.50 (55%) in r²SCAN+rVV10, 0.35 (39%) in optB88-vdW and 0.16 (18%) in RPBE. On average rev-vdW-DF2 put the 7 from the gas 0.56 eV (77%) too low, the 5 splittings on the surface 0.29 eV (31%) too low and the 3 recombinations 0.28 eV (22%) too high. In rev-vdW-DF2, 29 differences between them of over 0.2 eV (0.87 on average) were 58% off, and 86% had the right sign. So rev-vdW-DF2 missed our pass mark (0.2 eV and 25%, with differences under 50% off and 85% right in sign). RPBE met it. Trends between faces are barely tested. No measured case had a halogen, a precursor or a large ligand, or was on Mo or a silicide.", "That check is of clean faces. Among spectators only two values were checked, water's binding among O on Ru and CO's barrier to burning among O on Rh (with 0.44 of a layer, against the measured 0.5), and the mean absolute error was 0.18 eV (20% of the mean size) in rev-vdW-DF2, 0.33 (37%) in r²SCAN+rVV10, 0.18 (21%) in optB88-vdW and 0.27 (30%) in RPBE. These are too few for a pass.", "A lower arrangement may exist. A fragment that is no step's reactant has seldom had such a start.", "Of 161 random states and tops on covered faces, a search twice as long from another seed found one lower by over 0.1 eV for 29 (18%), by 1.12 eV at most, and only a higher one for 25. It found one for 1 of the 2 that had none.", "In 14 random cases with no spin in the narrower cells, VASP's r²SCAN+rVV10 gave the saddles' heights over their two ends within 0.008 eV of this program's on average (1.0% of their mean size), and 0.04 eV at worst."], "outcome": "The top is a saddle that was converged on DFT's forces, with a negative curvature along its mode. DFT relaxations from its two sides gave the structures before and after it. Those could stop at 0.05 eV/Å, so either may be a shelf and no true minimum.", "top_above_the_reactants_eV": {"covered": {"rev-vdW-DF2": 1.42, "r²SCAN+rVV10": 1.53, "optB88-vdW": 1.41, "RPBE": 1.07, "range": "0.46 eV, 34% of their mean size (0.12 eV without RPBE)"}, "clean": {"rev-vdW-DF2": 0.41, "r²SCAN+rVV10": 0.48, "optB88-vdW": 0.47, "RPBE": 0.45}}, "top_above_the_free_molecule_eV": {"covered": {"rev-vdW-DF2": -0.06, "r²SCAN+rVV10": -0.04, "optB88-vdW": -0.19, "RPBE": 0.9, "range": "1.09 eV, 366% of their mean size (0.15 eV without RPBE)", "signs": "differ, but only by RPBE's"}, "clean": {"rev-vdW-DF2": -0.87, "r²SCAN+rVV10": -0.9, "optB88-vdW": -0.84, "RPBE": 0.22}}, "rise_of_the_top_from_the_clean_face_eV": {"rev-vdW-DF2": 0.81, "r²SCAN+rVV10": 0.87, "optB88-vdW": 0.64, "RPBE": 0.67, "range": "0.23 eV, 31% of their mean size (0.23 eV without RPBE)", "signs": "agree"}, "rates": {"about": "By transition-state theory, at kT/h over the highest in free energy of the top and the two sides, with no tunnelling, diffusion or count of equivalent paths. Where two fragments meet, a constant is per site, and is to be multiplied by both coverages. The adsorbate's atoms vibrate harmonically on a rigid slab, with imaginary modes and those under 50 cm⁻¹ raised to that, which understates the entropy of what is loosely bound. They leave out the layer's own vibrations and the entropy of its arrangements. The products apart have no energy here, so no rise to them is counted.", "°C": [200, 300, 400], "forward": {"rev-vdW-DF2_zero_point_change_to_the_top_eV": -0.08, "rev-vdW-DF2_prefactor_over_the_top_at_300_°C_per_s": "2.4e+13", "log10_rate_constant_per_s": {"rev-vdW-DF2": [-1.0, 1.6, 3.4], "r²SCAN+rVV10": [-2.1, 0.6, 2.5], "optB88-vdW": [-0.9, 1.6, 3.4], "RPBE": [2.7, 4.6, 6.0], "range": [4.8, 4.0, 3.5], "range_without_RPBE": [1.2, 1.0, 0.9]}}, "from_the_gas": {"about": "Of an ideal gas that is trapped at every collision, and then either leaves or takes this step, on 15 sites a nm². It assumes a free way to where the path begins, which may be a ready hole in the layer, so the real chance may be orders of magnitude lower.", "collisions_per_site_and_s_at_10_Pa": [9300.0, 8500.0, 7800.0], "log10_chance_per_collision_if_the_way_in_is_free": {"rev-vdW-DF2": [-5.2, -5.1, -5.0], "r²SCAN+rVV10": [-5.4, -5.3, -5.2], "optB88-vdW": [-3.8, -3.9, -4.0], "RPBE": [-15.4, -13.5, -12.2], "range": [11.6, 9.6, 8.2], "range_without_RPBE": [1.6, 1.4, 1.2]}}}, "in_rev-vdW-DF2": {"apart": {"SiH3N(CH3)2*": "N to 1 Si", "H*": "H to 1 Mo and 1 Si"}, "along_the_path": {"before": {"eV_against_the_top_on_the_structures_mesh": -1.42, "parting_Si10–H11_Å": 1.48, "bonded": "N to 1 Si"}, "top": {"eV_against_the_top_on_the_structures_mesh": 0.0, "parting_Si10–H11_Å": 1.88, "bonded": "H to 1 Si"}, "after": {"eV_against_the_top_on_the_structures_mesh": -0.5, "parting_Si10–H11_Å": 2.85, "bonded": "Si to 1 Si; H to 1 Si"}}, "at_the_top": {"bonds_to_the_slab_Å": {"H11–Si(s)": [1.57]}, "own_bonds_Å": {"C1–N5": 1.46, "N5–C6": 1.46, "N5–Si10": 1.72, "Si10–H11": 1.88, "Si10–H12": 1.48, "Si10–H13": 1.48}, "bader_charge_e": 0.01, "bader_charges_e": {"C1": 0.33, "N5": -1.41, "C6": 0.33, "Si10": 2.39}, "work_function_eV": {"the_layer_alone": 5.82, "with_it": 4.72}, "wavenumbers_cm-1": "169i 24 83 102 112 136 191 206 309 318 363 424 578 655 702 750 800 954 977 1030 1063 1115 1159 1260 1395 1415 1418 1430 1440 1463 1739 2173 2230 2923 2926 2976 3000 3031 3038", "to_the_nearest_spectators_Å": ["H8–O(l) 2.32", "H11–O(l) 2.50", "H11–O(l) 2.51"], "structure_Å": "C1 0.00 0.00 2.81; H2 -0.84 0.62 2.49; H3 0.06 -0.88 2.15; H4 -0.19 -0.36 3.84; N5 1.24 0.77 2.79; C6 2.42 0.01 3.22; H7 2.30 -0.27 4.28; H8 2.55 -0.91 2.63; H9 3.32 0.62 3.12; Si10 1.34 2.38 2.21; H11 1.36 3.85 1.05; H12 -0.01 2.94 2.47; H13 2.63 2.90 2.72; Si(s) 2.22 4.45 -0.12; O(l) 3.56 -1.63 0.67; O(l) 3.65 4.80 0.69; O(l) 1.42 5.93 -0.36"}}, "notes": ["The two faces' tops are bound in unlike ways, so their difference includes a change of path."], "doubts": ["The barrier to getting through the layer from the gas has no estimate here, and may be what limits this step."], "notes_on_the_results": {"doubts": ["SiH3N(CH3)2*, with the layer, moves an atom of the slab by about 1.47 Å, so it doesn't simply lie on the face as that was cut.", "H*, with the layer, moves an atom of the slab by about 1.48 Å, so it doesn't simply lie on the face as that was cut.", "The top, with the layer, moves an atom of the slab by about 1.47 Å, so it doesn't simply lie on the face as that was cut."]}, "run_times": ["a search for a fragment's layers with the learned potential PET-MAD (105 atoms): 2,355 s on 16 vCPUs (AMD EPYC).", "anneals by molecular dynamics, and relaxations with a learned potential, and not DFT (99 atoms): 109 s on one shared H100.", "relaxations with a learned potential, and not DFT (99 atoms): 1 s on one shared H100.", "rev-vdW-DF2 relaxation of a slab in our DFT code, 5 runs (99 atoms): 56 to 147 s each on 16 vCPUs (AMD EPYC, Intel Xeon).", "rev-vdW-DF2 single point on a slab in our DFT code, with a search for lower electronic states, 4 runs (99 to 112 atoms): 34 to 560 s each on 16 vCPUs (AMD EPYC, Intel Xeon).", "a search for a fragment's poses with the learned potential PET-MAD (97 atoms): 1,043 s on 16 vCPUs (AMD EPYC).", "a search for a step's saddles with the learned potential PET-MAD, 2 runs (97 to 112 atoms): 1,905 to 2,467 s each on 16 vCPUs (AMD EPYC).", "a search for a fragment's poses among spectators with the learned potential PET-MAD (112 atoms): 895 s on 16 vCPUs (AMD EPYC).", "rev-vdW-DF2 search for a saddle and its ends in our DFT code, with the learned potential PET-MAD choosing the steps (112 atoms): 1,690 s on 16 vCPUs (Intel Xeon).", "r²SCAN+rVV10 single point on a slab in our DFT code, with a search for lower electronic states, 2 runs (99 to 112 atoms): 175 to 184 s each on 16 vCPUs (AMD EPYC).", "optB88-vdW single point on a slab in our DFT code, with a search for lower electronic states, 2 runs (99 to 112 atoms): 66 to 73 s each on 16 vCPUs (AMD EPYC).", "RPBE single point on a slab in our DFT code, with a search for lower electronic states, 2 runs (99 to 112 atoms): 42 to 50 s each on 16 vCPUs (AMD EPYC).", "rev-vdW-DF2 force constants of an adsorbate by finite differences in our DFT code, 3 runs (112 atoms): 279 to 1,314 s each on 16 vCPUs (AMD EPYC, Intel Xeon)."]}